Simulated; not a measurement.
{"formula": "K2ZrBr4Cl2", "space_group": "C2/m", "property": "band gap", "method": {"name": "HSE06, without phonons or spin–orbit coupling, but for the values that name the coupling", "program": "dft", "known_error": "In our tests on 150 semiconductors to which it gave 1 to 4 eV, HSE06 missed the measured gap by 0.3 eV on average, and was up to about 1 eV too narrow in ionic ones."}, "values": {"band_gap_eV": 3.87, "gap_type": "direct", "valence_top_at": "Γ", "conduction_bottom_at": "Γ", "least_direct_gap_eV": 3.87, "band_gap_with_spin_orbit_eV": 3.83}, "structure": {"cell": {"a": 12.414, "b": 7.397, "c": 7.513, "beta": 127.67}, "sites": [["K", "4i", 0.2479, 0, 0.765], ["Zr", "2a", 0, 0, 0], ["Br", "8j", 0.0372, 0.2502, 0.2822], ["Cl", "4i", 0.2447, 0, 0.1802]], "relaxed_in": "r²SCAN+rVV10", "starting_structure": "a calculated one from the Alexandria database"}, "ground_state": {"method": "r²SCAN+rVV10", "program": "dft", "energy_above_hull_meV_per_atom": 7, "band_gap_eV": 3.12, "magnetic_order": "none"}, "notes_on_the_results": {"notes": ["The gap with spin–orbit coupling is HSE06's, less the 0.04 eV that the coupling takes from the gap in r²SCAN on this structure."]}, "run_times": {"this_property": ["HSE06 single point with band energies (9 atoms, 3×3×3 k-mesh, bands at 5 k-points): 8 s on 16 vCPUs (AMD EPYC).", "r²SCAN single point, 2 runs (9 atoms): 8 s (36 k-points) and 15 s (144 k-points) on 4 vCPUs (Intel Xeon).", "r²SCAN single point with band energies, 2 runs (9 atoms, 36 k-points): 7 s (bands at 15 k-points) and 21 s (bands at 78 k-points) on 4 vCPUs (Intel Xeon).", "r²SCAN+SOC single point with band energies (9 atoms, 36 k-points, with a search for the band edges over many further k-points): 7 s on 16 vCPUs (AMD EPYC).", "Together these used 7.4 vCPU-minutes.", "Of these, the runs added for a study of the band edges with spin–orbit coupling (methods run: r²SCAN, r²SCAN+SOC) used 5.3 vCPU-minutes.", "A calculation may also rest on runs that weren't added for it."]}}